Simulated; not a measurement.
{"formula": "Sr3RhN3", "space_group": "P6_3/m", "property": "Bader charges", "method": {"name": "r²SCAN, with Bader's analysis of the density", "program": "our DFT code", "known_error": "In our tests on over 100 crystals, our DFT code's and VASP's mean charges of an element differed by 0.01 e in the median, and by about 0.3 e at most, in perchlorates, where our DFT code's match a calculation with all the electrons."}, "notes": ["A Bader charge is not an oxidation state: in a salt it's usually smaller, and in an alloy it also counts how the atoms share the space.", "Our own script averages the atoms' charges, and gives any maximum of the density on a bond between two like atoms of a non-metal or metalloid to those atoms.", "Electrons between the atoms, as in an electride, count as an atom's unless the density has a maximum there.", "The remaining notes are on the crystal's structure and ground state.", "r²SCAN can give a metal moments that are too large, or that the real one lacks, and can choose the wrong order."], "caution": "The crystal's structure or ground state is in some doubt; see the notes after the results.", "values": {"mean_charges_e": {"Sr": 1.4, "Rh": 0.34, "N": -1.51}, "mean_basin_volumes_Å3": {"Sr": 19.6, "Rh": 20.6, "N": 18.5}}, "structure": {"cell": {"a": 7.675, "c": 5.297}, "sites": [["Sr", "6h", 0.363, 0.0941, 0.25], ["Rh", "2c", "1/3", "2/3", 0.25], ["N", "6h", 0.106, 0.7002, 0.25]], "relaxed_in": "r²SCAN", "starting_structure": "a calculated one from the Materials Project"}, "ground_state": {"method": "r²SCAN", "program": "our DFT code", "energy_above_hull_meV_per_atom": 59, "magnetic_order": "ferromagnetic", "kind_of_order_is_decided_in_this_method": false}, "notes_on_the_results": {"notes": ["The remaining notes are on the crystal's structure and ground state.", "The magnetic order is undecided, since the lowest states are too close to rank with confidence."]}, "run_times": {"this_property": ["Our DFT code, r²SCAN single point with Bader charges (14 atoms, 480 k-points, spin-polarised): 37 s on 16 vCPUs (AMD EPYC)."]}}